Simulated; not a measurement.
{"formula": "PtGe2", "space_group": "Pnnm", "property": "orbital make-up of the electronic states", "method": {"name": "r²SCAN, with Löwdin's projections of the states", "program": "our DFT code", "known_error": "In our tests on 61 crystals, our DFT code and VASP agreed within 0.05 eV on a centre and 1 point on a share nine times in ten, but another choice of orbitals often changes a share by 10 to 60% of itself, and typically moves a centre by 0.1 eV, or by 0.3 for an early metal's d and 0.7 for a metal's p."}, "notes": ["Our DFT code projects the states on free atoms' orbitals, made orthogonal by Löwdin's method, and our own script averages over energy, so counts and shares are approximate.", "A shell's centre is the mean energy of the middle 80% of its filled states, over all its element's atoms, and its marks are the means around their 10% and 90% points. Its count includes its share of the bonds, so a formally empty shell has one too.", "Energies are from the Fermi level, and states are counted down to −12 eV, or −17 for Ge 4s and Ge 4p. A shell may have gaps between its marks, so its centre is a mean and needn't be a level. Weight in a distant band can pull a mark far out, and the centre too.", "Densities of states are of both spins, and are converged to about 5%, except beside narrow peaks and in dips. Those at the Fermi level are averaged over about 0.1 eV, so beside a steep edge they take in its tail.", "The rest of the states lies in shells that aren't named, such as most elements' outer s, or in no orbital, as between the atoms. Most metals' empty p shells aren't projected on, so their neighbours' counts and shares take in part of that weight.", "These states are calculated without spin–orbit coupling, which would split Pt 5d."], "caution": "The crystal's structure or ground state is in some doubt; see the notes after the results.", "values": {"filled_shells": {"Pt 5d": {"electrons_per_atom": 8.9, "centre_eV": -4.05, "lower_mark_eV": -6.3, "upper_mark_eV": -2.2}, "Ge 4s": {"electrons_per_atom": 1.5, "centre_eV": -8.43, "lower_mark_eV": -11.3, "upper_mark_eV": -2.7}, "Ge 4p": {"electrons_per_atom": 2.6, "centre_eV": -3.6, "lower_mark_eV": -8.5, "upper_mark_eV": -0.6}}, "states_at_the_fermi_level_per_eV_per_atom": 0.34, "mean_states_per_eV_per_atom_in_ranges_from_the_fermi_level": {"−1.5 to 0 eV": 0.44, "−0.3 to 0 eV": 0.41, "0 to 0.3 eV": 0.28, "0 to 1.5 eV": 0.23}, "shares_at_the_fermi_level_percent": {"Ge 4p": 67, "Pt 5d": 22, "Ge 4s": 7, "the rest": 5}, "states_at_the_fermi_level_per_eV_per_atom_of_its_element": {"Pt 5d": 0.22, "Ge 4s": 0.033, "Ge 4p": 0.34}}, "structure": {"cell": {"a": 5.768, "b": 6.227, "c": 2.958}, "sites": [["Pt", "2a", 0, 0, 0], ["Ge", "4g", 0.1679, 0.3731, 0]], "relaxed_in": "r²SCAN", "starting_structure": "a measured one from the Crystallography Open Database"}, "ground_state": {"method": "r²SCAN", "program": "our DFT code", "energy_above_hull_meV_per_atom": 16, "magnetic_order": "none"}, "notes_on_the_results": {"notes": ["Within 1.5 eV of the Fermi level the density of states, per eV and atom and averaged over about 0.1 eV, is highest (0.53) at −0.35 eV. Within 1.5 eV of the Fermi level it is lowest (0.14) at +1.25 eV.", "The remaining notes are on the crystal's structure and ground state.", "Learned potentials relaxed some other structures of this formula and put them higher, and DFT didn't calculate them, so one may still be lower."]}, "run_times": {"this_property": ["Our DFT code, r²SCAN single point with density of states (6 atoms, 432 k-points, 2,904-point k-mesh for the density of states): 13 s on 16 vCPUs (AMD EPYC)."]}}